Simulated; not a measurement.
{"formula": "Rb2TbHoO4", "space_group": "P2/m", "property": "effective masses", "method": {"name": "r²SCAN without spin–orbit coupling or phonons, as the bare bands' conductivity masses, averaged over each edge's carriers at 300 K", "program": "Our DFT code and BoltzTraP2 26.3.1", "known_error": "We have no test with 4f electrons in the core, and in our tests against HSE06 with spin–orbit coupling, r²SCAN's mean masses were 8% off for the electrons of 12 semiconductors and 13% off for the holes of nine, which were mostly too light."}, "notes": ["A carrier's mass is the harmonic mean over directions.", "The distance to the next band is the least at one k-point, among the states within 0.1 eV of the edge.", "Real 4f levels, which are left out, can lie within the gap, and then take the place of a band edge.", "Coordinates of k are in the reciprocal axes of the conventional cell.", "The remaining notes are on the crystal's structure and ground state.", "Tb and Ho are calculated as trivalent, with their 4f electrons held in the core, so those moments and levels are left out. Their PAW files are pslibrary's, regenerated with an added f projector that was set by agreement with VASP.", "Tb's filled 4f level can really lie above the anions' bands, and narrow the gap greatly.", "The gap in r²SCAN is usually too narrow, unless a real 4f level lies inside it."], "structure": {"cell": {"a": 6.026, "b": 3.479, "c": 6.811, "beta": 107.15}, "sites": [["Rb", "1a", 0, 0, 0], ["Rb", "1e", 0.5, 0.5, 0], ["Tb", "1f", 0, 0.5, 0.5], ["Ho", "1g", 0.5, 0, 0.5], ["O", "2m", 0.2282, 0, 0.6761], ["O", "2n", 0.2775, 0.5, 0.3245]], "relaxed_in": "r²SCAN", "starting_structure": "a calculated one from the Alexandria database"}, "values": {"electron_mass_mₑ": 0.61, "electron_masses_by_direction_mₑ": {"at 15° from [10−1]": 0.54, "along b": 0.64, "at 8° from [101]": 0.68}, "electron_density_of_states_mass_mₑ": 0.76, "effective_density_of_conduction_states_at_300_K_per_cm3": 1.7e+19, "conduction_bottom_at": "zone-boundary point k = (0.5, 0.5, −0.5)", "distance_to_the_next_conduction_band_eV": 0.07, "hole_mass_mₑ": 2.2, "hole_masses_by_direction_mₑ": {"along a": 1.9, "along b": 1.9, "normal to the ab plane": 3.6}, "hole_density_of_states_mass_mₑ": 6.6, "effective_density_of_valence_states_at_300_K_per_cm3": 4.3e+20, "valence_top_at": "Γ", "distance_to_the_next_valence_band_eV": 0.0}, "ground_state": {"method": "r²SCAN", "program": "our DFT code", "energy_above_hull_meV_per_atom": 1, "magnetic_order_without_4f_moments": "none"}, "notes_on_the_results": {"notes": ["Two bands meet at the valence top, to within 5 meV."]}, "run_times": {"this_property": ["Our DFT code, r²SCAN single point with band energies (8 atoms, 72 k-points, bands at 113 k-points): 18 s on 4 vCPUs (Intel Xeon).", "Our DFT code, r²SCAN single point with band energies, 4 runs (8 atoms, 72 k-points): from 6 s (bands at 262 k-points) to 11 s (bands at 299 k-points) on 16 vCPUs (Intel Xeon), summing to 32 s.", "BoltzTraP2, band interpolation and Boltzmann transport (8 atoms, 7 bands, 638 irreducible k-points): 10 s on 4 vCPUs (AMD EPYC).", "Together these used 10 vCPU-minutes."]}}